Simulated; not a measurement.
{"material": "amorphous SiO₂/largely crystalline HfO₂ with an oxide layer of 75% Al and 25% Ba", "family": "dipole layers between amorphous silica and largely crystalline hafnia", "design": {"dopant": "Ba", "codopant": "Al", "share": 75}, "added_cations_1e14_per_cm2": {"Al": 5.44, "Ba": 1.81}, "method": "Learned potentials made this structure. NEP89 quenched the two films, and PET-MAD relaxed them, and then, with every mass set to 25 u, melted the middle of the stack at 5000 K, held it at 3200 K for 4.5 ps, cooled it to 1400 K in 9 ps and then to 100 K, and relaxed it. r²SCAN at 500 eV (PAW, Γ point, dipole correction) then relaxed it for up to 12 steps, towards 0.12 eV/Å. Atoms tagged 0 stayed where the potentials put them, and those tagged 2 moved as one body. The undoped stacks' and crystalline oxides' values were calculated beforehand in the DFT code, with the same PAW files. A threshold shift is the vacuum step of a blank, which is the same stack with a layer of HfO₂, less this stack's.", "check_against_measurements": "This method missed its check: for six elements, differences between mean shifts were 0.32 V off, where 0.25 was allowed and predicting no change gives 0.44. That supports a large change's direction, and not its size. The other quantities are unchecked. Measured with Al alone, in other stacks: +40 mV for each 10¹⁴/cm² (Suarez-Segovia et al., IEEE Electron Device Letters), and +0.12 V for 0.56 nm of its oxide (Zheng et al., IEEE Transactions on Electron Devices, 2022). No measured shift was compared for Ba.", "limits": "There is no silicon channel, gate metal or fixed charge, and the layer was put at the interface by hand. The potentials have no explicit long-range electrostatics. PET-MAD's energies favour large dipoles more than r²SCAN's do, so it probably exaggerates differences between layers. The slab's free faces can set its gap. The melt's height is fixed by an assumed volume for each oxide, which the added thickness mostly repeats.", "note": "This is one small glass. Its step scatters from glass to glass by 0.6 to 1.2 V, depending on the layer, so only the mean of many is a prediction. A state's shares are as the DFT code divides it among the atoms, and another division would give other shares.", "zero_of_the_shifts": "The blank only adds HfO₂ to HfO₂, which should shift nothing, yet its vacuum step lies 0.26 ± 0.05 V from that of the stack with no layer, for an unknown cause. So the zero of these shifts is unsure by about that much, and those from the blank were mostly more negative than the measured ones.", "threshold_shift_of_all_cells_V": {"mean": -0.43, "standard_error": 0.08, "cells": 127, "mean_from_the_stack_with_no_layer": -0.165}, "r2SCAN": {"vacuum_step_hafnia_less_silica_eV": -1.269, "slab_gap_eV": 4.077, "highest_filled_state_shares": {"O": 0.94, "Si": 0.01, "Hf": 0.01, "Al": 0.03, "Ba": 0.0}, "lowest_empty_state_shares": {"O": 0.4, "Si": 0.0, "Hf": 0.55, "Al": 0.0, "Ba": 0.04}, "threshold_shift_V": -0.224, "largest_force_left_eV_per_angstrom": 0.116, "dopants": {"Al": {"effective_coordination_number": 4.23, "oxygen_bond_angstrom": 1.799, "share_of_its_oxygens_on_Si": 0.38, "share_of_its_oxygens_on_Hf": 0.57}, "Ba": {"effective_coordination_number": 5.45, "oxygen_bond_angstrom": 2.716, "share_of_its_oxygens_on_Si": 0.36, "share_of_its_oxygens_on_Hf": 0.64}}, "Si_O_Si_bridges": 43, "oxygens_on_one_Si": 10, "O_O_bonds": 0}, "HSE06_on_that_structure": {"vacuum_step_hafnia_less_silica_eV": -1.383, "slab_gap_eV": 5.163}, "structure_from_the_learned_potentials": {"cell_angstrom": [10.5, 10.5, 29.0], "elements": "O Si Si O O Si Si O O Si O O Si O O O O O Si O O O O O O O O O Si O O Si O O O Si Si O O O Si O O O Si O O Si O O Si Si Si O Si O O O O Si O O Si Si Si O Si Si O O O O Hf Hf O Hf Hf O O O Hf Hf O O O O O O O O O O Hf O O O Hf Hf Hf O O O O O O Hf O Hf O O O O O O O O O Hf Hf Hf O O O Hf O O O Hf O O Hf Hf Hf O O Hf O O Hf O O Hf O Hf O Al Ba Ba O O O O Al O O O Al O Al Al Al O O", "tags": "1000101111101001001100001010101011101111000010000101110001101010001001101211121122121222121222211212211122211212112222212111111212112122221111221111111111111111111", "positions_angstrom": [[10.473, 10.37, 10.211], [2.773, 7.508, 6.17], [5.548, 6.995, 6.974], [3.584, 1.217, 7.915], [2.277, 1.794, 10.206], [3.217, 6.475, 8.68], [9.108, 5.486, 14.722], [3.662, 4.84, 12.178], [4.325, 0.123, 10.349], [4.728, 0.4, 11.926], [7.42, 2.671, 9.406], [2.497, 7.604, 7.769], [2.003, 1.787, 11.815], [8.548, 8.969, 6.012], [0.393, 4.509, 6.748], [1.1, 0.519, 12.325], [6.854, 7.806, 7.486], [10.115, 5.268, 9.111], [3.718, 1.406, 9.52], [4.686, 9.509, 12.742], [9.142, 8.653, 8.582], [6.147, 5.694, 6.212], [2.276, 0.732, 5.782], [8.913, 0.657, 7.549], [0.829, 6.089, 11.566], [10.33, 0.14, 5.404], [0.952, 2.992, 12.247], [8.212, 4.478, 7.455], [10.36, 10.09, 11.814], [4.796, 1.503, 5.632], [9.354, 4.284, 13.61], [2.027, 4.667, 6.702], [3.421, 6.415, 10.274], [8.829, 10.398, 12.279], [4.759, 2.545, 9.97], [0.05, 9.358, 9.002], [5.986, 3.491, 9.558], [3.507, 1.428, 12.471], [6.284, 1.012, 12.074], [2.921, 7.489, 12.871], [6.69, 4.342, 6.913], [7.545, 0.778, 5.288], [4.416, 7.71, 6.017], [2.776, 3.269, 6.292], [7.856, 1.001, 11.557], [5.593, 3.934, 8.055], [2.401, 5.958, 5.734], [9.656, 5.201, 7.564], [9.346, 6.672, 6.953], [10.014, 1.866, 14.234], [8.824, 0.057, 6.017], [4.625, 5.706, 11.23], [10.428, 6.517, 10.179], [0.672, 7.884, 9.6], [1.202, 10.078, 6.11], [2.55, 5.073, 8.19], [4.798, 6.534, 8.334], [9.816, 6.822, 14.151], [5.824, 4.799, 10.529], [6.364, 1.635, 6.045], [8.716, 2.365, 11.932], [6.475, 1.238, 7.628], [9.942, 2.861, 12.999], [3.366, 1.736, 6.399], [7.773, 1.135, 8.611], [0.888, 9.844, 7.7], [4.438, 7.912, 13.052], [8.456, 7.984, 7.278], [6.737, 3.186, 5.8], [5.336, 6.951, 12.046], [7.828, 0.361, 10.015], [1.851, 8.677, 5.516], [4.54, 3.008, 19.626], [4.538, 2.047, 23.286], [9.875, 1.914, 19.809], [8.073, 3.011, 19.619], [9.887, 0.415, 18.353], [2.787, 0.899, 23.71], [2.827, 4.393, 20.092], [7.942, 9.46, 18.098], [2.785, 9.965, 22.183], [6.29, 9.963, 22.181], [4.159, 9.041, 17.742], [4.538, 3.3, 21.704], [2.842, 9.639, 20.056], [6.29, 8.59, 23.651], [9.788, 8.589, 23.662], [8.049, 8.552, 21.699], [7.694, 8.343, 15.309], [2.786, 6.151, 23.711], [7.503, 5.582, 14.984], [4.538, 0.576, 21.895], [9.785, 4.71, 22.187], [8.037, 5.828, 21.891], [6.289, 0.898, 23.709], [2.773, 1.879, 19.892], [8.038, 8.147, 19.597], [4.537, 7.298, 23.283], [0.986, 8.164, 19.462], [1.03, 8.552, 21.699], [8.04, 3.302, 21.702], [9.804, 7.071, 19.878], [6.112, 7.096, 19.648], [6.283, 1.938, 19.809], [1.037, 0.579, 21.894], [2.784, 4.711, 22.189], [4.536, 5.825, 21.896], [1.072, 3.083, 19.568], [6.36, 4.431, 20.073], [6.289, 3.34, 23.657], [4.528, 4.503, 18.245], [8.04, 0.579, 21.891], [1.127, 1.633, 17.971], [2.394, 8.174, 15.608], [1.037, 3.301, 21.707], [2.784, 8.591, 23.651], [6.288, 6.15, 23.71], [8.04, 2.046, 23.284], [6.288, 4.712, 22.186], [6.366, 5.573, 18.305], [4.539, 8.55, 21.699], [9.92, 5.257, 16.134], [9.766, 9.616, 19.973], [6.326, 0.471, 18.327], [0.533, 7.13, 17.71], [9.759, 4.408, 19.971], [3.061, 6.164, 16.908], [8.039, 7.298, 23.282], [7.947, 4.23, 17.967], [9.783, 3.338, 23.661], [9.767, 5.627, 18.258], [2.74, 0.424, 18.486], [1.034, 7.299, 23.284], [5.607, 6.809, 16.834], [9.784, 6.146, 23.711], [9.788, 9.96, 22.184], [9.788, 0.895, 23.712], [1.035, 5.826, 21.895], [4.46, 8.273, 19.611], [8.082, 1.555, 18.156], [4.486, 1.405, 18.08], [1.398, 6.453, 15.842], [2.788, 3.34, 23.662], [1.037, 2.045, 23.289], [9.119, 6.936, 11.036], [3.988, 7.669, 16.351], [0.95, 10.194, 14.892], [8.01, 2.479, 15.658], [2.817, 7.025, 19.442], [6.137, 9.657, 19.96], [8.069, 6.748, 18.099], [9.451, 0.082, 16.362], [10.077, 7.15, 12.488], [1.219, 4.593, 18.193], [4.969, 7.635, 14.619], [0.227, 8.743, 12.558], [6.574, 7.07, 15.336], [1.107, 9.664, 18.104], [2.297, 5.84, 12.661], [7.928, 9.683, 16.285], [2.871, 5.387, 18.522], [1.714, 5.433, 14.242], [6.6, 0.354, 16.332]]}, "structure_after_r2SCAN": {"cell_angstrom": [10.5, 10.5, 29.0], "elements": "O Si Si O O Si Si O O Si O O Si O O O O O Si O O O O O O O O O Si O O Si O O O Si Si O O O Si O O O Si O O Si O O Si Si Si O Si O O O O Si O O Si Si Si O Si Si O O O O Hf Hf O Hf Hf O O O Hf Hf O O O O O O O O O O Hf O O O Hf Hf Hf O O O O O O Hf O Hf O O O O O O O O O Hf Hf Hf O O O Hf O O O Hf O O Hf Hf Hf O O Hf O O Hf O O Hf O Hf O Al Ba Ba O O O O Al O O O Al O Al Al Al O O", "tags": "1000101111101001001100001010101011101111000010000101110001101010001001101211121122121222121222211212211122211212112222212111111212112122221111221111111111111111111", "positions_angstrom": [[10.443, 10.291, 10.27], [2.773, 7.508, 6.17], [5.548, 6.995, 6.974], [3.584, 1.217, 7.915], [2.294, 1.648, 10.217], [3.217, 6.475, 8.68], [8.924, 5.101, 14.612], [3.607, 4.686, 12.084], [4.319, -0.008, 10.33], [4.688, 0.198, 11.926], [7.458, 2.647, 9.383], [2.497, 7.604, 7.769], [1.986, 1.572, 11.816], [8.548, 8.969, 6.012], [0.393, 4.509, 6.748], [1.128, 0.272, 12.343], [6.854, 7.806, 7.486], [10.115, 5.268, 9.111], [3.743, 1.312, 9.525], [4.601, 9.316, 12.761], [9.142, 8.653, 8.582], [6.147, 5.694, 6.212], [2.276, 0.732, 5.782], [8.913, 0.657, 7.549], [0.754, 5.99, 11.536], [10.33, 0.14, 5.404], [0.904, 2.745, 12.22], [8.212, 4.478, 7.455], [10.331, 9.886, 11.862], [4.796, 1.503, 5.632], [9.247, 4.009, 13.442], [2.027, 4.667, 6.702], [3.413, 6.374, 10.269], [8.758, 10.129, 12.242], [4.815, 2.427, 9.96], [0.05, 9.358, 9.002], [5.999, 3.428, 9.538], [3.493, 1.243, 12.479], [6.255, 0.764, 12.091], [2.827, 7.309, 12.81], [6.69, 4.342, 6.913], [7.545, 0.778, 5.288], [4.416, 7.71, 6.017], [2.776, 3.269, 6.292], [7.81, 0.752, 11.532], [5.593, 3.934, 8.055], [2.401, 5.958, 5.734], [9.656, 5.201, 7.564], [9.346, 6.672, 6.953], [9.95, 1.6, 14.179], [8.824, 0.057, 6.017], [4.59, 5.591, 11.195], [10.398, 6.509, 10.175], [0.664, 7.867, 9.607], [1.202, 10.078, 6.11], [2.55, 5.073, 8.19], [4.798, 6.534, 8.334], [9.687, 6.467, 14.148], [5.814, 4.72, 10.516], [6.364, 1.635, 6.045], [8.692, 2.092, 11.862], [6.475, 1.238, 7.628], [9.89, 2.594, 12.939], [3.366, 1.736, 6.399], [7.773, 1.135, 8.611], [0.888, 9.844, 7.7], [4.339, 7.716, 13.04], [8.456, 7.984, 7.278], [6.737, 3.186, 5.8], [5.295, 6.797, 12.063], [7.751, 0.264, 9.956], [1.851, 8.677, 5.516], [4.316, 2.354, 19.458], [4.307, 1.322, 23.136], [9.666, 1.237, 19.653], [7.841, 2.345, 19.46], [9.659, -0.236, 18.214], [2.556, 0.173, 23.56], [2.604, 3.716, 19.922], [7.762, 8.836, 17.908], [2.554, 9.239, 22.033], [6.059, 9.238, 22.031], [3.992, 8.451, 17.644], [4.306, 2.575, 21.554], [2.626, 8.95, 19.924], [6.059, 7.865, 23.501], [9.557, 7.864, 23.512], [7.818, 7.827, 21.549], [7.495, 7.822, 15.126], [2.554, 5.426, 23.561], [7.315, 5.128, 14.834], [4.307, -0.15, 21.745], [9.554, 3.984, 22.037], [7.806, 5.103, 21.741], [6.058, 0.173, 23.559], [2.547, 1.204, 19.774], [7.813, 7.506, 19.429], [4.306, 6.572, 23.133], [0.762, 7.509, 19.344], [0.798, 7.826, 21.549], [7.809, 2.577, 21.552], [9.57, 6.397, 19.749], [5.881, 6.406, 19.502], [6.049, 1.256, 19.65], [0.806, -0.146, 21.744], [2.553, 3.986, 22.039], [4.305, 5.1, 21.746], [0.852, 2.421, 19.408], [6.125, 3.741, 19.899], [6.058, 2.614, 23.507], [4.29, 3.876, 18.076], [7.808, -0.147, 21.741], [0.931, 0.993, 17.799], [2.174, 7.749, 15.566], [0.805, 2.575, 21.557], [2.552, 7.866, 23.501], [6.056, 5.425, 23.56], [7.808, 1.32, 23.135], [6.056, 3.986, 22.036], [6.142, 4.923, 18.138], [4.307, 7.825, 21.549], [9.713, 4.746, 15.998], [9.517, 8.933, 19.825], [6.097, -0.186, 18.161], [0.314, 6.512, 17.615], [9.527, 3.724, 19.82], [2.815, 5.626, 16.76], [7.808, 6.572, 23.132], [7.724, 3.584, 17.802], [9.552, 2.612, 23.511], [9.551, 4.993, 18.132], [2.528, -0.228, 18.384], [0.803, 6.573, 23.134], [5.382, 6.202, 16.693], [9.553, 5.421, 23.562], [9.557, 9.234, 22.035], [9.556, 0.169, 23.562], [0.804, 5.101, 21.746], [4.246, 7.589, 19.483], [7.862, 0.909, 18.014], [4.252, 0.776, 17.93], [1.16, 6.051, 15.706], [2.556, 2.615, 23.512], [0.805, 1.319, 23.139], [9.079, 6.916, 11.027], [3.774, 7.145, 16.249], [1.019, 10.041, 14.944], [7.814, 1.948, 15.513], [2.602, 6.359, 19.298], [5.95, 8.964, 19.8], [7.841, 6.112, 17.949], [9.286, -0.462, 16.18], [9.979, 6.97, 12.525], [0.988, 3.955, 18.056], [4.779, 7.31, 14.601], [0.155, 8.557, 12.676], [6.357, 6.579, 15.231], [0.885, 9.032, 18.011], [2.223, 5.658, 12.57], [7.762, 9.146, 16.103], [2.639, 4.754, 18.344], [1.607, 5.12, 14.086], [6.412, -0.214, 16.174]]}, "run_times": ["melt and quench of 2 cells with the learned potential PET-MAD, 64 runs (163 atoms): 2,420 to 5,878 s each on 4 vCPUs (AMD EPYC, Intel Xeon).", "r²SCAN relaxation, 127 runs (163 atoms): 106 to 1,000 s each on 16 vCPUs (AMD EPYC, Intel Xeon).", "HSE06 single point, 4 runs (163 atoms): 404 to 1,352 s each on 16 vCPUs (AMD EPYC, Intel Xeon)."]}